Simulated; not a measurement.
{"formula": "MnPd6Pt5", "space_group": "Cmmm", "property": "magnetic moments under pressure", "method": {"name": "r²SCAN, from cells of slightly less and more volume with the shape and atoms relaxed, at 0 K", "program": "dft", "known_error": "In our tests of r²SCAN on three strongly magnetic metals, the net moment's fall with pressure was within 12% of the measured one in two of them, but three times too small in YFe₂, and in 29 crystals whose d ln m/d ln V was 1 or more, another meta-GGA found no magnetic order in half, and typically differed by a factor of two in the rest."}, "notes": ["The values leave out spin–orbit coupling.", "The remaining notes are on the crystal's structure and ground state.", "r²SCAN can give a metal moments that are too large, or that the real one lacks, and can choose the wrong order."], "caution": "The crystal's structure or ground state is in some doubt; see the notes after the results.", "structure": {"cell": {"a": 3.92, "b": 11.733, "c": 7.831}, "sites": [["Mn", "2a", 0, 0, 0], ["Pd", "4l", 0, 0.5, 0.2452], ["Pd", "8n", 0, 0.1666, 0.2465], ["Pt", "2d", 0, 0, 0.5], ["Pt", "4i", 0, 0.3368, 0], ["Pt", "4j", 0, 0.3356, 0.5]], "relaxed_in": "r²SCAN", "starting_structure": "a calculated one from the Alexandria database"}, "values": {"log_moment_slope_with_log_volume": 0.81, "hydrostatic_bulk_modulus_GPa": 211}, "ground_state": {"method": "r²SCAN", "program": "dft", "energy_above_hull_meV_per_atom": 26, "magnetic_order": "antiferromagnetic", "kind_of_order_is_decided_in_this_method": false}, "notes_on_the_results": {"notes": ["With 2% less and more volume (steps of 0.02 in ln V), and the shape and atoms relaxed, in the same magnetic order, the pressure changes by +4.44 and −3.98 GPa, which is a bulk modulus of 211 GPa. Each 1% of volume changes a by 0.32%, b by 0.34% and c by 0.34%.", "The integral of the spin density's size, which is 0.48 μB per atom, changes by −1.59% when squeezed and by +1.65% when stretched, so d ln m/d ln V is 0.81.", "The remaining notes are on the crystal's structure and ground state.", "The magnetic order is undecided, since the lowest states are too close to rank with confidence."]}, "run_times": {"this_property": ["r²SCAN relaxation in a fixed cell, 6 runs (24 atoms, 324 k-points, spin-polarised): from 1.9 min (1 step) to 2.6 min (3 steps) on 16 vCPUs (Intel Xeon), summing to 13 min."]}}